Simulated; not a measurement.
{"formula": "Ba3PdIn", "space_group": "C2/m", "property": "relaxed structure and formation energy", "method": {"name": "r²SCAN", "program": "dft", "known_error": "On alloys and other crystals with few anions or none in our tests, it missed measured formation enthalpies by 0.05 eV per atom and volumes by 1.5% on average. Its competing phases and elements may have used any of our builds. Put on one zero, their energies agreed within 0.13 meV per atom in nine of ten, but about one magnetic run in fifty ended in another state."}, "notes": ["A learned potential took the relaxation's first steps, and DFT finished it. No distortion of lower symmetry was looked for, except any that an order of spins or orbitals brings, so the crystal may be unstable against one.", "The hull is built from a list of measured and predicted phases of these elements, in the same method. Most of those were relaxed by a learned potential and then loosely by DFT, which in a few left the potential's cell as it was.", "In our tests the cohesive energies of 22 transition metals missed by 0.4 eV per atom on average, and a compound carries its elements' errors in proportion.", "The states at the Fermi level are averaged over about 0.1 eV.", "A label such as Ba1 counts that element's sites, in the structure's order.", "The formation energy is relative to bcc Ba, fcc Pd (ferromagnetic in r²SCAN, unlike the real metal; the moments lower that metal by about 10 meV per Pd atom) and tetragonal In.", "Our list of phases has no other structure of this formula, so none was compared.", "r²SCAN can give a metal moments that are too large, or that the real one lacks, and can choose the wrong order."], "caution": "Some of these results are doubtful; see the notes after them.", "structure": {"cell": {"a": 17.763, "b": 4.712, "c": 11.725, "beta": 122.96}, "sites": [["Ba", "4i", 0.0957, 0, 0.4532], ["Ba", "4i", 0.3343, 0, 0.1849], ["Ba", "4i", 0.3637, 0, 0.7918], ["Pd", "4i", 0.2665, 0, 0.4367], ["In", "4i", 0.0614, 0, 0.9257]], "relaxed_in": "r²SCAN", "before_relaxation": {"source": "a calculated one from the Alexandria database", "space_group": "C2/m", "cell": {"a": 18.021, "b": 4.71, "c": 11.784, "beta": 123.48}, "sites": [["Ba", "4i", 0.0941, 0, 0.4515], ["Ba", "4i", 0.3312, 0, 0.1837], ["Ba", "4i", 0.3635, 0, 0.7927], ["Pd", "4i", 0.2663, 0, 0.4351], ["In", "4i", 0.0622, 0, 0.9232]]}}, "values": {"formation_energy_eV_per_atom": -0.433, "energy_above_hull_meV_per_atom": 78, "cohesive_energy_eV_per_atom": 2.95, "band_gap_eV": 0.0, "states_at_fermi_level_per_eV_per_atom": 0.57, "unenhanced_sommerfeld_coefficient_mJ_per_K2_per_mol_of_atoms": 1.35, "density_g_per_cm3": 5.11, "volume_Å3_per_atom": 41.17, "magnetic_order": "ferromagnetic", "kind_of_order_is_decided_in_this_method": false, "net_moment_μB_per_formula_unit": 0.12, "dimensions_of_bonding": 3, "is_polar": false, "nearest_neighbours_Å": {"Pd–Pd": 3.01, "Ba–Pd": 3.13, "In–In": 3.45, "Ba–In": 3.64}, "neighbours": {"Ba1": "3 Pd (2 at 3.13 and 1 at 3.14 Å), 1 In at 3.75 Å and 10 Ba at 4.07 to 4.71 Å", "Ba2": "3 In (2 at 3.64 and 1 at 4.09 Å), 1 Pd at 3.75 Å and 10 Ba at 4.36 to 4.71 Å", "Ba3": "3 Pd (2 at 3.37 and 1 at 3.53 Å), 4 In (2 at 3.67 and 2 at 3.79 Å) and 5 Ba (2 at 4.07, 1 at 4.23 and 2 at 4.36 Å)", "Pd": "2 Pd at 3.01 Å and 7 Ba at 3.13 to 3.75 Å", "In": "1 In at 3.45 Å and 8 Ba at 3.64 to 4.09 Å"}, "lowest_mixture_of_other_formulas": [{"formula": "Ba5Pd2In", "space_group": "I4/mcm", "share_of_atoms": 0.8, "formation_energy_eV_per_atom": -0.494, "structure_is_from": "Alexandria"}, {"formula": "BaIn", "space_group": "Cmcm", "share_of_atoms": 0.2, "formation_energy_eV_per_atom": -0.579, "structure_is_from": "the Materials Project"}], "energy_above_that_mixture_meV_per_atom": 78}, "notes_on_the_results": {"notes": ["The magnetic order is undecided, since no order with opposed spins was tried."]}, "run_times": {"relaxation_and_ground_state": ["The learned potential PET-MAD, first guess at the structure, which DFT may not use (10 atoms): 9 s on 4 vCPUs (AMD EPYC).", "r²SCAN single point, 2 runs (10 atoms): 25 s (81 k-points, light settings) and 49 s (24 k-points, spin-polarised) on 4 vCPUs (AMD EPYC).", "r²SCAN single point, 2 runs (10 atoms, 81 k-points, spin-polarised, light settings): 12 to 14 s each on 16 vCPUs (AMD EPYC).", "r²SCAN relaxation, 4 runs (10 atoms): from 15 s (240 k-points, 4 steps) to 40 s (108 k-points, spin-polarised, 7 steps) on 16 vCPUs (AMD EPYC), summing to 2.0 min.", "r²SCAN single point with band energies (10 atoms, 240 k-points, bands at 168 k-points, spin-polarised): 55 s on 16 vCPUs (AMD EPYC).", "Together these used 59 vCPU-minutes."]}}